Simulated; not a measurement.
{"formula": "Sr3In2O6", "space_group": "I4/mmm", "property": "relaxed structure and formation energy", "method": {"name": "r²SCAN", "program": "dft", "known_error": "On oxides and halides in our tests, it missed measured formation enthalpies by 0.07 eV per atom and volumes by 1% on average. Its competing phases and elements may have used any of our builds. Put on one zero, their energies agreed within 0.13 meV per atom in nine of ten, but about one magnetic run in fifty ended in another state."}, "notes": ["A learned potential took the relaxation's first steps, and DFT finished it. No distortion of lower symmetry was looked for, except any that an order of spins or orbitals brings, so the crystal may be unstable against one.", "The hull is built from a list of measured and predicted phases of these elements, in the same method. Most of those were relaxed by a learned potential and then loosely by DFT, which in a few left the potential's cell as it was.", "A label such as Sr1 counts that element's sites, in the structure's order.", "The formation energy is relative to fcc Sr (ferromagnetic in r²SCAN, unlike the real metal; the moments lower that metal by about 8 meV per Sr atom), tetragonal In and O₂ molecules.", "Our list of phases has no other structure of this formula, so none was compared.", "The gap of an oxide of Zn, Cd, In or tetravalent Sn in r²SCAN is often half the real one."], "values": {"formation_energy_eV_per_atom": -2.428, "energy_above_hull_meV_per_atom": 81, "cohesive_energy_eV_per_atom": 4.9, "band_gap_eV": 1.45, "gap_is_direct": false, "least_direct_gap_eV": 2.25, "density_g_per_cm3": 5.65, "volume_Å3_per_atom": 15.72, "magnetic_order": "none", "dimensions_of_bonding": 3, "is_polar": false, "nearest_neighbours_Å": {"In–O": 2.07, "Sr–O": 2.36}, "neighbours": {"Sr1": "8 O at 2.63 Å [SrO₈ cube]", "Sr2": "9 O (1 at 2.36, 4 at 2.93 and 4 at 2.94 Å)", "In": "5 O (1 at 2.07 and 4 at 2.10 Å) [InO₅ square pyramid]", "O1": "1 In at 2.07 Å and 5 Sr (1 at 2.36 and 4 at 2.94 Å)", "O2": "2 In at 2.10 Å (158° apart) and 4 Sr (2 at 2.63 and 2 at 2.93 Å)"}, "shortest_distances_of_other_pairs_Å": {"Sr–In": 3.36, "Sr–Sr": 3.72}, "lowest_mixture_of_other_formulas": [{"formula": "SrIn2O4", "space_group": "Pnma", "share_of_atoms": 0.636, "formation_energy_eV_per_atom": -2.242, "structure_is_from": "the Materials Project"}, {"formula": "SrO", "space_group": "Fm-3m", "share_of_atoms": 0.364, "formation_energy_eV_per_atom": -2.976, "structure_is_from": "the Materials Project"}], "energy_above_that_mixture_meV_per_atom": 81}, "structure": {"cell": {"a": 4.12, "c": 20.378}, "sites": [["Sr", "2a", 0, 0, 0], ["Sr", "4e", 0, 0, 0.1828], ["In", "4e", 0, 0, 0.3997], ["O", "4e", 0, 0, 0.2984], ["O", "8g", 0, 0.5, 0.0806]], "relaxed_in": "r²SCAN", "before_relaxation": {"source": "a calculated one from the Open Quantum Materials Database", "space_group": "I4/mmm", "cell": {"a": 4.13, "c": 20.391}, "sites": [["Sr", "2a", 0, 0, 0], ["Sr", "4e", 0, 0, 0.1828], ["In", "4e", 0, 0, 0.3993], ["O", "4e", 0, 0, 0.2974], ["O", "8g", 0, 0.5, 0.0802]]}}, "notes_on_the_results": {"notes": ["Through its 8 O, Sr1 shares faces with 2 Sr, edges with 4 Sr and 8 In, and corners with 8 Sr. Through its 9 O, Sr2 shares faces with 5 Sr and 4 In, edges with 4 Sr, and corners with 8 Sr and 1 In. Through its 5 O, In shares faces with 4 Sr, edges with 4 Sr, and corners with 1 Sr and 4 In (In–O–In 158°).", "The relaxed crystal is itself among the listed phases, one built by analogy with a form of Ba₃In₂O₆.", "No moments survive from a start with parallel spins.", "The band gap is indirect, from the zone-boundary point k = (0.5, 0.5, 0.5) to Γ. The least direct gap lies at Γ. Here k is in the reciprocal axes of the conventional cell."]}, "run_times": {"relaxation_and_ground_state": ["The learned potential PET-MAD, first guess at the structure, which DFT may not use (11 atoms): 10 s on 4 vCPUs (Intel Xeon).", "r²SCAN single point, 2 runs (11 atoms): 5 s (243 k-points) and 9 s (64 k-points, spin-polarised) on 4 vCPUs.", "r²SCAN relaxation (11 atoms, 64 k-points, 5 steps): 8 s on 4 vCPUs (Intel Xeon).", "r²SCAN single point with band energies (11 atoms, 64 k-points, bands at 52 k-points): 3 s on 16 vCPUs (AMD EPYC).", "r²SCAN single point with band energies (11 atoms, 64 k-points, bands at 14 k-points): 4 s on 4 vCPUs (AMD EPYC 9R45).", "Together these used 3.2 vCPU-minutes."]}}